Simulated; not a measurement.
{"formula": "CsScP2Se2S5", "space_group": "C2", "property": "electric field gradients and quadrupole couplings", "method": {"name": "r²SCAN+rVV10", "program": "dft", "known_error": "In our tests on 74 crystals, 83 quadrupole couplings of various elements lay typically 10% from the measured ones, and within 25% four times in five, though small ones can be far off."}, "notes": ["The gradients are for atoms at rest. Vzz is the tensor's principal value of largest size. A coupling is the size of eQVzz/h, for the isotope's tabulated quadrupole moment Q (Stone, IAEA, INDC(NDS)-0833, 2021). A site's number counts its element's sites in the structure's order.", "The remaining notes are on the crystal's structure and ground state.", "The gap in r²SCAN+rVV10 is typically 20 to 30% too narrow, by our tests."], "structure": {"cell": {"a": 8.818, "b": 10.096, "c": 6.654, "beta": 97.16}, "sites": [["Cs", "2a", 0, 0, 0], ["Sc", "2b", 0, 0.6124, 0.5], ["P", "4c", 0.1932, 0.2518, 0.5869], ["Se", "4c", 0.1203, 0.4193, 0.7561], ["S", "2b", 0, 0.1243, 0.5], ["S", "4c", 0.1723, 0.6344, 0.2179], ["S", "4c", 0.2005, 0.7829, 0.6602]], "relaxed_in": "r²SCAN+rVV10", "starting_structure": "a calculated one from the Open Quantum Materials Database"}, "values": {"sites": {"Cs": {"Vzz_1e21_V_per_m2": 6.51, "asymmetry": 0.56, "isotope": "133Cs", "quadrupole_coupling_size_MHz": 0.54, "highest_NQR_line_MHz": 0.112}, "Sc": {"Vzz_1e21_V_per_m2": -1.19, "asymmetry": 0.41, "Vzz_axis": "at 17° to its shortest bond (to S)", "isotope": "45Sc", "quadrupole_coupling_size_MHz": 6.32, "highest_NQR_line_MHz": 1.33}, "P": {"Vzz_1e21_V_per_m2": 3.39, "asymmetry": 0.16}, "Se": {"Vzz_1e21_V_per_m2": 47.2, "asymmetry": 0.14}, "S1": {"Vzz_1e21_V_per_m2": -20.8, "asymmetry": 0.55, "isotope": "33S", "quadrupole_coupling_size_MHz": 34.9, "highest_NQR_line_MHz": 18.3}, "S2": {"Vzz_1e21_V_per_m2": 17.8, "asymmetry": 0.04, "isotope": "33S", "quadrupole_coupling_size_MHz": 29.8, "highest_NQR_line_MHz": 14.9}, "S3": {"Vzz_1e21_V_per_m2": 18.2, "asymmetry": 0.17, "isotope": "33S", "quadrupole_coupling_size_MHz": 30.6, "highest_NQR_line_MHz": 15.4}}}, "ground_state": {"method": "r²SCAN+rVV10", "program": "dft", "energy_above_hull_meV_per_atom": 6, "magnetic_order": "none"}, "run_times": {"this_property": ["r²SCAN+rVV10 single point with electric field gradients (11 atoms, 144 k-points): 15 s on 16 vCPUs (Intel Xeon)."]}}